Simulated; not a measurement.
{"formula": "Tl4Si5O12", "space_group": "C2/c", "property": "surface energy and band edges", "of": {"face": "(1 1 -1)", "termination": "Tl (out of TlSi), with O at 1.20 Å, O at 1.61 Å, 2 O at 1.79 Å, Si (out of TlSi) at 2.19 Å and Tl at 2.34 Å beneath it as cut"}, "method": {"name": "r²SCAN on a slab, with HSE06 for the band edges that are marked so", "program": "dft", "known_error": "In our tests on ten faces, ionisation energies were on average 0.4 eV off in HSE06 and 0.8 in r²SCAN, and up to 1.1 and 1.7 too low (MgO), and seven faces' affinities 0.3 and 0.4 eV off on average, and up to 0.9 and 1.2; the surface energy is untested."}, "notes": ["The cut parts groups that share a corner in the crystal, and leaves the bridging O on only one of them. Such a face may bond again in a way that wasn't found, and lie much lower.", "The band edges are the crystal's own, and leave out the face's states in the gap.", "The cut isn't flat, but goes round some atoms.", "The cut breaks 7.3 Tl–O (2.54 to 2.68 Å) and 1.8 Si–O (1.63 Å) bonds per nm², for the two new faces together.", "The slab is bare and stoichiometric. A learned potential (PET-OMat) chose its cut and starting positions, from which r²SCAN relaxed it, with its middle held. A reconstruction may have been missed.", "The remaining notes are on the crystal's structure and ground state.", "The gap in r²SCAN is typically 20 to 30% too narrow, by our tests.", "With spin–orbit coupling a gap in r²SCAN is usually too narrow, so it needn't be nearer the real one than the gap without."], "caution": "Some of these results are doubtful; see the notes after them.", "structure": {"cell": {"a": 9.233, "b": 11.665, "c": 13.212, "beta": 94.71}, "sites": [["Tl", "8f", 0.1018, 0.0297, 0.3771], ["Tl", "8f", 0.1683, 0.202, 0.6307], ["Si", "4e", 0, 0.4899, 0.25], ["Si", "8f", 0.0574, 0.3048, 0.0814], ["Si", "8f", 0.2261, 0.3926, 0.8974], ["O", "8f", 0.0512, 0.4127, 0.1588], ["O", "8f", 0.0936, 0.238, 0.4377], ["O", "8f", 0.1061, 0.3557, 0.9748], ["O", "8f", 0.1352, 0.4304, 0.7911], ["O", "8f", 0.1652, 0.0093, 0.0592], ["O", "8f", 0.1865, 0.2226, 0.1327]], "relaxed_in": "r²SCAN", "starting_structure": "a measured one from the Crystallography Open Database", "slab": {"atoms": 126, "thickness_A": 19.5, "surface_cell": {"a": 7.44, "b": 14.83, "gamma": 99.2}}}, "values": {"surface_energy_J_per_m2": 0.66, "ionisation_energy_eV": 5.88, "electron_affinity_eV": 2.31, "ionisation_energy_hse06_eV": 6.23, "electron_affinity_hse06_eV": 2.09, "gap_at_face_eV": 3.38, "empty_surface_states_below_conduction_bottom_eV": 0.2, "tensile_surface_stress_averaged_over_directions_N_per_m": 0.0, "outer_atoms_move_out_from_slab_middle_A": {"Tl": -0.1}}, "ground_state": {"method": "r²SCAN", "program": "dft", "energy_above_hull_meV_per_atom": 0, "magnetic_order": "none"}, "notes_on_the_results": {"notes": ["Relaxing moves Tl atoms by up to 1.8 Å, so the values are of a face that has rearranged, and may no longer end as it was cut.", "The surface stress isn't converged with thickness: a thinner slab gives 0.3 N/m.", "The values leave out spin–orbit coupling, which takes the crystal's gap from 3.58 to 3.44 eV, and can move both band edges.", "Another cut of this face gives 0.69 J/m².", "The remaining notes are on the crystal's structure and ground state.", "The ground state's band edges weren't searched for again with spin–orbit coupling, so its gap with that may be too wide."]}, "run_times": {"this_property": ["The learned potential PET-OMat, first guess at the structure, which DFT may not use (42 atoms): 12 s on 4 vCPUs (Intel Xeon).", "The learned potential PET-OMat, screening and relaxations of candidate slabs, 4 runs: from 4.7 min (at most 128 atoms, 1 face) to 29 min (at most 128 atoms, 14 faces) on 16 vCPUs, summing to 51 min.", "r²SCAN relaxation in a fixed cell, 6 runs (cell with vacuum): from 51 s (84 atoms, 6 k-points, 10 steps) to 5.5 min (126 atoms, 4 k-points, 10 steps) on 16 vCPUs, summing to 13 min.", "r²SCAN single point, 11 runs: from 7 s (42 atoms, 24 k-points) to 82 s (126 atoms, 6 k-points, cell with vacuum) on 16 vCPUs, summing to 6.0 min.", "r²SCAN single point with band energies, 2 runs (126 atoms, 6 k-points, bands at 17 k-points, cell with vacuum): 91 s to 2.9 min each on 16 vCPUs.", "r²SCAN single point with band energies, 2 runs (42 atoms, bands at 1 k-point): 23 s (8 k-points) and 25 s (12 k-points) on 4 vCPUs (Intel Xeon).", "HSE06 single point with band energies (42 atoms, 8 k-points, bands at 3 k-points): 50 s on 32 vCPUs (Intel Xeon).", "HSE06 single point, 2 runs (84 atoms, 2 k-points, cell with vacuum): 66 to 76 s each on 16 vCPUs (AMD EPYC).", "Together these used 21 vCPU-hours.", "These runs were for 4 cuts of its faces together."]}}